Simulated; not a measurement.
{"formula": "Mg3WO6", "space_group": "R-3", "property": "surface energy and band edges", "of": {"face": "(0 1 -1 2)", "termination": "MgO2, with Mg at 0.28 Å beneath it as cut"}, "method": {"name": "r²SCAN on a slab, with HSE06 for the band edges that are marked so", "program": "dft", "known_error": "In our tests on ten faces, ionisation energies were on average 0.4 eV off in HSE06 and 0.8 in r²SCAN, and up to 1.1 and 1.7 too low (MgO), and seven faces' affinities 0.3 and 0.4 eV off on average, and up to 0.9 and 1.2; the surface energy is untested."}, "notes": ["The cut breaks 19.3 Mg–O (2.01 to 2.20 Å) bonds per nm², for the two new faces together.", "The slab is bare and stoichiometric. A learned potential (PET-OMat) chose its cut and starting positions, from which r²SCAN relaxed it, with its middle held. A reconstruction may have been missed.", "The remaining notes are on the crystal's structure and ground state.", "In a wide-gap oxide of Ti, V, Nb, Ta, Mo or W, the gap in r²SCAN is typically 0 to 15% below the measured edge of absorption, by our tests.", "With spin–orbit coupling a gap in r²SCAN is usually too narrow, so it needn't be nearer the real one than the gap without."], "values": {"surface_energy_J_per_m2": 1.17, "ionisation_energy_eV": 6.29, "electron_affinity_eV": 2.53, "ionisation_energy_hse06_eV": 7.05, "electron_affinity_hse06_eV": 2.21, "gap_at_face_eV": 3.76, "tensile_surface_stress_averaged_over_directions_N_per_m": -1.5, "outer_atoms_move_out_from_slab_middle_A": {"Mg": -0.38, "O": -0.08}}, "structure": {"cell": {"a": 8.619, "c": 10.155}, "sites": [["Mg", "18f", 0.0423, 0.2698, 0.2075], ["W", "3a", 0, 0, 0], ["W", "3b", 0, 0, 0.5], ["O", "18f", 0.0211, 0.1862, 0.8859], ["O", "18f", 0.0248, 0.1979, 0.3974]], "relaxed_in": "r²SCAN", "starting_structure": "a calculated one from the Alexandria database", "slab": {"atoms": 100, "thickness_A": 21.0, "surface_cell": {"a": 6.02, "b": 8.62, "gamma": 90.0}}}, "ground_state": {"method": "r²SCAN", "program": "dft", "energy_above_hull_meV_per_atom": 33, "magnetic_order": "none"}, "notes_on_the_results": {"notes": ["The values leave out spin–orbit coupling, which takes the crystal's gap from 3.76 to 3.66 eV, and can move both band edges."]}, "run_times": {"this_property": ["The learned potential PET-OMat, first guess at the structure, which DFT may not use (20 atoms): 17 s on 4 vCPUs (AMD EPYC).", "The learned potential PET-OMat, screening and relaxations of candidate slabs, 4 runs: from 3.1 min (at most 128 atoms, 1 face) to 9.1 min (at most 128 atoms, 13 faces) on 16 vCPUs, summing to 19 min.", "r²SCAN relaxation in a fixed cell, 8 runs (cell with vacuum): from 17 s (60 atoms, 6 k-points, 6 steps) to 91 s (180 atoms, 3 k-points, 7 steps) on 16 vCPUs (AMD EPYC), summing to 6.0 min.", "r²SCAN single point, 13 runs (cell with vacuum): from 10 s (60 atoms, 4 k-points) to 1.8 min (180 atoms, 8 k-points) on 16 vCPUs (AMD EPYC), summing to 8.3 min.", "r²SCAN single point, 3 runs (20 atoms): from 15 s to 22 s (both of those: 72 k-points) on 4 vCPUs (AMD EPYC), summing to 56 s.", "r²SCAN single point with band energies, 4 runs (cell with vacuum): from 65 s (100 atoms, 12 k-points, bands at 20 k-points) to 4.5 min (180 atoms, 8 k-points, bands at 11 k-points) on 16 vCPUs (AMD EPYC), summing to 9.4 min.", "r²SCAN single point with band energies, 2 runs (20 atoms, bands at 1 k-point): 6 s (3×3×3 k-mesh) and 6 s (32 k-points) on 4 vCPUs (AMD EPYC).", "HSE06 single point with band energies (20 atoms, 3×3×3 k-mesh, bands at 5 k-points): 20 s on 16 vCPUs (AMD EPYC).", "HSE06 single point, 4 runs (cell with vacuum): from 52 s (60 atoms, 4 k-points) to 2.2 min (120 atoms, 2 k-points) on 16 vCPUs (AMD EPYC), summing to 4.9 min.", "Together these used 13 vCPU-hours.", "These runs were for 4 cuts of its faces together."]}}